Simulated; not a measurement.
{"formula": "HfFeP", "space_group": "P-62m", "property": "magnetic ground state among collinear orders", "method": {"name": "r²SCAN", "program": "dft", "known_error": "On metals of V to Ni other than oxides and halides in our tests, it told rightly whether a magnet has a net moment or is an antiferromagnet in 82 of 96, made strong magnets' net moments 14% too large on average, and gave moments to 13 of 22 that have no magnetic order. Its competing phases and elements may have used any of our builds. Put on one zero, their energies agreed within 0.13 meV per atom in nine of ten, but about one magnetic run in fifty ended in another state."}, "notes": ["The moments are spins alone, and a site's is that within a sphere whose radius is about 0.4 of its atom's shortest bond.", "The values with spin–orbit coupling rest on a further run, with no atom moved and the spins started along c. All the others leave it out.", "Plain r²SCAN's moments in the antiferromagnetic metals that we tested were about right where the measured ones are large, but 1 to 2 μB too high where those are about 2 μB or less. Plain r²SCAN also gives moments, small or large, to many metals that have no magnetic order."], "caution": "Some of these results are doubtful; see the notes after them.", "structure": {"cell": {"a": 6.449, "c": 3.499}, "sites": [["Hf", "3f", 0.4058, 0, 0], ["Fe", "3g", 0.7496, 0, 0.5], ["P", "1a", 0, 0, 0], ["P", "2d", "1/3", "2/3", 0.5]], "relaxed_in": "r²SCAN", "starting_structure": "a calculated one from the Alexandria database"}, "values": {"magnetic_order": "antiferromagnetic", "kind_of_order_is_decided_in_this_method": true, "net_moment_μB_per_formula_unit": 0.0, "site_moments_μB": {"Hf": [0.06, -0.06, 0.0], "Fe": [1.99, -1.99, 1.9, -1.9]}, "with_spin_orbit": {"sizes_of_spin_moments_μB": {"Fe": 1.96}}, "without_it_on_the_same_k_points": {"sizes_of_spin_moments_μB": {"Fe": 1.96}}, "list_of_orders": [{"order": "the ground state's order (spins opposed in none of the Fe–Fe pairs at 2.80 Å, none at 3.49 Å and 2/3 at 4.25 Å)", "energy_meV_per_magnetic_atom": -62}, {"order": "spins opposed in 2/3 of the Fe–Fe pairs at 2.80 Å, none at 3.49 Å and 2/3 at 4.25 Å", "energy_meV_per_magnetic_atom": -3.3}, {"order": "parallel spins", "energy_meV_per_magnetic_atom": 0}, {"order": "spins opposed in none of the Fe–Fe pairs at 2.80 Å, all at 3.49 Å and none at 4.25 Å", "energy_meV_per_magnetic_atom": 10.7}]}, "ground_state": {"method": "r²SCAN", "program": "dft", "energy_above_hull_meV_per_atom": 0}, "notes_on_the_results": {"notes": ["By their coarse meshes of k-points, the list's energies can be several meV off.", "Spins are parallel out to 3.50 Å, and opposed in 2/3 of the Fe–Fe pairs at 4.26 Å and in none at 4.48 Å. The spins form (100) layers 1.4 to 2.8 Å apart, three up and three down.", "This is the lowest state found from 15 collinear starts. The list's distances and energies, per Fe, are from rougher runs with fewer k-points, on the structure relaxed from parallel spins. With the two compared states relaxed and with the full k-points, this state lies 65 meV per Fe below parallel spins. The list leaves out further states, from +29 up.", "By our own fit to the orders' energies, the couplings compete. So a non-collinear order, which this search leaves out, is likely to be lower.", "In its magnetic order, a distortion shifts atoms by up to 0.02 Å, which is averaged out in the structure that is given."]}}